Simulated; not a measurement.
{"formula": "Zr2CuZn3", "space_group": "P6_3/mmc", "property": "relaxed structure and formation energy", "method": {"name": "r²SCAN", "program": "dft", "known_error": "On alloys and other crystals with few anions or none in our tests, it missed measured formation enthalpies by 0.05 eV per atom and volumes by 1.5% on average. Its competing phases and elements may have used any of our builds. Put on one zero, their energies agreed within 0.13 meV per atom in nine of ten, but about one magnetic run in fifty ended in another state."}, "notes": ["A learned potential took the relaxation's first steps, and DFT finished it. No distortion of lower symmetry was looked for, except any that an order of spins or orbitals brings, so the crystal may be unstable against one.", "The hull is built from a list of measured and predicted phases of these elements, in the same method. Most of those were relaxed by a learned potential and then loosely by DFT, which in a few left the potential's cell as it was.", "In our tests the cohesive energies of 22 transition metals missed by 0.4 eV per atom on average, and a compound carries its elements' errors in proportion.", "The states at the Fermi level are averaged over about 0.1 eV.", "The formation energy is relative to ω-Zr (lower in r²SCAN than its usual form), fcc Cu and hcp Zn.", "r²SCAN can give a metal moments that are too large, or that the real one lacks, and can choose the wrong order."], "values": {"formation_energy_eV_per_atom": -0.313, "energy_above_hull_meV_per_atom": 21, "cohesive_energy_eV_per_atom": 3.59, "band_gap_eV": 0.0, "states_at_fermi_level_per_eV_per_atom": 0.45, "unenhanced_sommerfeld_coefficient_mJ_per_K2_per_mol_of_atoms": 1.07, "density_g_per_cm3": 7.56, "volume_Å3_per_atom": 16.19, "magnetic_order": "ferromagnetic", "kind_of_order_is_decided_in_this_method": true, "net_moment_μB_per_formula_unit": 2.46, "dimensions_of_bonding": 3, "is_polar": false, "nearest_neighbours_Å": {"Cu–Zn": 2.57, "Zr–Zn": 3.0}, "neighbours": {"Zr": "9 Zn (3 at 3.00 and 6 at 3.03 Å), 3 Cu at 3.04 Å and 4 Zr (1 at 3.12 and 3 at 3.17 Å)", "Cu": "6 Zn at 2.57 Å and 6 Zr at 3.04 Å [icosahedron]", "Zn": "2 Cu at 2.57 Å, 4 Zn (2 at 2.58 and 2 at 2.61 Å) and 6 Zr (2 at 3.00 and 4 at 3.03 Å) [icosahedron]"}, "lowest_mixture_of_other_formulas": [{"formula": "Zr3Cu2Zn4", "space_group": "P-6", "share_of_atoms": 0.75, "formation_energy_eV_per_atom": -0.321, "structure_is_from": "our own calculations"}, {"formula": "ZrZn2", "space_group": "Fd-3m", "share_of_atoms": 0.25, "formation_energy_eV_per_atom": -0.374, "structure_is_from": "the Materials Project"}], "energy_above_that_mixture_meV_per_atom": 21}, "structure": {"cell": {"a": 5.19, "c": 8.33}, "sites": [["Zr", "4f", "1/3", "2/3", 0.063], ["Cu", "2a", 0, 0, 0], ["Zn", "6h", 0.8327, 0.6654, 0.25]], "relaxed_in": "r²SCAN", "before_relaxation": {"source": "a calculated one from the Alexandria database", "space_group": "P6_3/mmc", "cell": {"a": 5.249, "c": 8.339}, "sites": [["Zr", "4f", "1/3", "2/3", 0.0635], ["Cu", "2a", 0, 0, 0], ["Zn", "6h", 0.8318, 0.6636, 0.25]]}}, "notes_on_the_results": {"notes": ["Another structure of this formula, one from Alexandria in space group Pmm2, lies 28 meV per atom above the crystal."]}, "run_times": {"relaxation_and_ground_state": ["The learned potential PET-MAD, first guess at the structure, which DFT may not use (12 atoms): 11 s on 4 vCPUs (AMD EPYC).", "r²SCAN single point, 4 runs (12 atoms): from 10 s (320 k-points, light settings) to 38 s (320 k-points, spin-polarised, light settings) on 4 vCPUs (AMD EPYC), summing to 74 s.", "r²SCAN single point, 9 runs (spin-polarised): from 11 s (12 atoms, 320 k-points, light settings) to 61 s (48 atoms, 80 k-points, light settings) on 16 vCPUs (AMD EPYC), summing to 4.5 min.", "r²SCAN relaxation, 3 runs (spin-polarised, 5 steps): from 15 s (12 atoms, 245 k-points) to 50 s (24 atoms, 90 k-points) on 16 vCPUs (AMD EPYC), summing to 88 s.", "r²SCAN single point (12 atoms, 320 k-points, spin-polarised, light settings): 79 s on 4 vCPUs (AMD EPYC).", "r²SCAN single point (24 atoms, 256 k-points, spin-polarised, light settings): 99 s on 16 vCPUs (AMD EPYC).", "r²SCAN single point with band energies (12 atoms, 600 k-points, bands at 125 k-points, spin-polarised): 31 s on 16 vCPUs (AMD EPYC).", "Together these used 2.4 vCPU-hours."]}}